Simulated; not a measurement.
{"title": "A matched pair for the selective deposition of Ru: Ru(EtCp)₂, with Hacac as the inhibitor, on oxidised Co and on SiOCH", "precursor": "Ru(EtCp)₂ [bis(ethylcyclopentadienyl)ruthenium]", "inhibitor": "Hacac [acetylacetone (enol)]", "co-reactant": "H₂ [hydrogen]", "series": ["Selective deposition: Ru(EtCp)₂ [bis(ethylcyclopentadienyl)ruthenium], after Hacac [acetylacetone (enol)], on two surfaces. The first is each member in turn, and the second is methylated amorphous SiO₂ (a model of SiOCH), with 2.8 Si–CH₃ and 1.4 OH per nm²", "Selective deposition: Ru(EtCp)₂ [bis(ethylcyclopentadienyl)ruthenium], after each inhibitor, on two surfaces. The first is wurtzite CoO(0001) with 5.7 bridging OH per nm² (a model of cobalt's native oxide), and the second is methylated amorphous SiO₂ (a model of SiOCH), with 2.8 Si–CH₃ and 1.4 OH per nm²"], "method": "Plane-wave PAW DFT, on periodic slabs. Learned potentials quenched any glass and proposed the poses and paths, and r²SCAN+rVV10 refined the lowest, so it gives the structures, bond lengths and charges. The other functionals' energies are single points on those structures, with hybrids only where the slab has a gap. A lower pose or path may exist, and only a few sorts of first reaction were searched. On a layer those were up to three sorts at what is left of the surface, and one attack on the inhibitor.", "known_errors": "Such calculations failed our test of whether they predict a measured selectivity. A kinetic rule, which we fixed beforehand, turned their energies into a call of growth on one surface, on the other, or with no selectivity. It was right for 22 of 50 published cases (44%), where always saying “no selectivity” is right for 25. Of the 25 selective cases it got 6 and had 3 backwards, and it called 9 of the other 25 selective. Where all the functionals agreed it was right for 19 of 38. On 24 further cases it got 11, as does that same guess. This tests the slabs, the energies and that rule together, and says nothing of any one energy's accuracy. The simpler comparisons of rates that are given here weren't tested themselves, and neither they nor the methods' agreement should be read as a forecast of whether or where a film grows. Each surface is one small, ideal patch, which is taken to stay as it is. A rate is that of the most reactive site that was found, however scarce, so a face with few such sites can seem as reactive as one with many. Steps, grain boundaries, dirt, later reactions, the precursor's decomposition in the gas and the growth of nuclei are left out, so a ratio of first steps' rates isn't a film's selectivity. This method's transition states missed our check against measurements: r²SCAN+rVV10 put 18 of 19, mostly of small molecules on silicon and metals, lower against the gas than experiments do, and was off by 0.38 eV on average (76% of their mean size, or 3.7 decades in a rate at 250 °C), and rev-vdW-DF2 by 0.30 eV (59%). A second check judged r²SCAN+rVV10's mean errors by pass marks that we fixed beforehand. Its measurements are mostly of small molecules, and its desorptions mostly of weakly bound ones, near 200 K. The 55 free-energy barriers to desorption from metals were 22% off, mostly too high, which passes, but is no better than guessing one value for all (rev-vdW-DF2 was 30% off, mostly too low, and misses). Without Au and Ag r²SCAN+rVV10's error is 32%, which would miss. The 31 on bare oxides and graphite were 18% off, which passes (rev-vdW-DF2 was 29% off, and misses). The 20 prefactors of desorption were 1.5 decades off, mostly too high, which only just passes, but is no better than guessing one value for all. The 16 free-energy barriers to a first reaction on metals were 26% off, mostly too low, which misses (rev-vdW-DF2 was 26% off, mostly too low, and misses). The 14 free-energy barriers to a layer's decomposition on metals were 51% off, mostly too high, which misses, and is no better than guessing one value for all (rev-vdW-DF2 was 50% off, and misses). The worst was four times too high, in a perfect layer that left its fragments no free site, and 3 more layers gave no value. The 10 chances that a precursor reacts at a collision were 4.2 decades off, too high in 8, which misses, and is no better than guessing one value for all (rev-vdW-DF2 was 4.0 decades off, too high in 8, and misses). About half of those references are our estimates from the dose that saturates a face, whereas the calculation is for its best site. The 12 chances that H₂ or CH₄ reacts at a collision with a metal were 1.6 decades off, too high in 12, which passes (rev-vdW-DF2 was 1.0 decades off, too high in 10, and passes). The 43 full layers' densities were 27% off, which misses. On metals the outcome was right for 42 of 43 molecules that react on heating, and 18 of 27 that leave whole, which misses. Another 5 of its slowest cases hadn't ended. No rate was checked for a precursor of Mo, Ru or Hf, on a native oxide, or for any precursor on a layer. On the cobalt oxide, rev-vdW-DF2 and optB88-vdW nearly close the slab's gap (to 0.1 and 0.2 eV, against 0.9 in r²SCAN+rVV10 and 2.6 in HSE06-D3(BJ)), so their values there deserve less trust. For two layers' loss by heat they put the products 0.4 to 1.1 eV (18 to 36%) below r²SCAN+rVV10's, where HSE06-D3(BJ) put them 0.3 eV above. The SiOCH slab may not be in its lowest form. ", "definitions": "Energies are electronic ones, in eV, with no zero-point term. A binding energy, a top and a reaction energy count from the surface and the molecule apart, and are negative where they lie lower. A reaction's top is its highest saddle, or what stands in for one, and its products may lie higher still. Its barrier is that top above the whole molecule's bound state, as it's given. No barrier was searched between that state and the gas or a path's start, so the desorption barrier is taken as the binding's size. A reaction's values are those of the site where its path was followed, and its product may lie lower at another. A table of the fastest reaction's rates takes each method's own fastest at each temperature. But on a layer each reaction's way in from the gas was followed too, and gives the top where it's the harder step. A layer's loss counts from the intact layer, with any co-reactant apart. It's that of one of the better-held molecules, so a weaker one may go sooner, and the last ones later. A method that has no value for it is given r²SCAN+rVV10's in the fates. Those and the uptakes are a freshly dosed layer's, before any co-reactant. A star marks what is bound to the surface, and ·H a molecule or ligand that has taken up a hydrogen.", "rates": {"about": "Rates are by transition-state theory, from each named method's energies on r²SCAN+rVV10's structures, with a value for each temperature. The spread is the range of the methods' logarithms. rev-vdW-DF2 and optB88-vdW are close kin, so their agreement shows little. Gases are ideal, with their translation, rigid rotation, symmetry number and spin. Calculated vibrations are r²SCAN+rVV10's harmonic ones, of the whole molecule and of the surface's light atoms that it engages. A small imaginary one counts as real, and any under 50 cm⁻¹ is raised to that. Estimated vibrations come from a rule of ours, which turns a gas's rigid motions into soft vibrations and is fitted to calculated ones, so their prefactors are only typical ones. On 919 calculated states, most of them outside that fit, it misses the free energy's thermal part by 12% on average (about 13-fold in a rate at 280 °C), and by far more with bulky ligands, so it's shifted to match a like calculated state where there is one. For a bulky precursor that is bonded or reacting on an insulator's layer, that shift instead comes from fits of ours to how tightly its structure is held, made on about 4,000 calculated states. With each face left out in turn, they miss those states' thermal part by 5% on average (about threefold in a rate at 250 °C). They're less sure in the most crowded states, and at a top that is no saddle. Every site is taken to cover 0.2 nm², to match the calculated one, to ignore its neighbours and to trap each molecule that strikes it while it's empty. Desorption follows from that by detailed balance. “At once” marks a constant over kT/h, about 10¹³ s⁻¹, where this theory fails and no spread is given. A reaction's rate is how fast an unreacted site is converted for good, if that were its only reaction. A product can fall back until its by-product leaves, or until a further step uses it up, which is assumed to take a second. Only the time that a site spends unreacted is counted, so a rate can exceed that step's. A layer's group that leaves as a molecule counts as lost only once it's in the gas. The rate includes the wait for a molecule, so it can't exceed the collisions, and methods that all reach that limit may still differ on the barrier. Tunnelling, other conformers and a weakly bound molecule's free gliding are left out, so the spread isn't the whole error. These are single steps on an ideal face, and not rates of growth.", "celsius": [150, 250, 350], "pressures_Pa": {"precursor": 10, "inhibitor": 100, "co-reactant": 100}}, "surfaces": {"oxidised Co": {"is": "wurtzite CoO(0001) with 5.7 bridging OH per nm² (a model of cobalt's native oxide)", "note": "A real native oxide is disordered, has the metal beneath it, and is closer to Co(OH)₂ and rock-salt CoO, whose Co has six bonds. Wurtzite stands in for those because a rock-salt slab had several orbital states within about 0.1 eV, between which repeated runs differed. No Hubbard U is applied to Co.", "slab's_band_edges_from_the_vacuum_eV": {"r²SCAN+rVV10": {"highest_filled": -4.19, "lowest_empty": -3.25}, "HSE06-D3(BJ)": {"highest_filled": -5.26, "lowest_empty": -2.65}}}, "SiOCH": {"is": "methylated amorphous SiO₂ (a model of SiOCH), with 2.8 Si–CH₃ and 1.4 OH per nm²", "note": "This is one patch of 1.5 nm² of one glass, whose sites differ from each other and from other patches'. It has strained small rings, and hollows about 5 Å deep. Its methyls are all on top, where a real low-k film also has them inside, and often pores.", "slab's_band_edges_from_the_vacuum_eV": {"r²SCAN+rVV10": {"highest_filled": -7.73, "lowest_empty": -1.43}, "HSE06-D3(BJ)": {"highest_filled": -8.57, "lowest_empty": -1.24}}}}, "precursor_on_the_clean_surfaces": {"SiOCH": {"cell": "1.45 nm², 109 atoms before the gas, 1×1 k-points and 540 eV", "whole_molecule": {"held_by": "no bond or hydrogen bond, going by distances", "shortest_distances_Å": {"its C to the face's H": 2.1}, "bader_charge_of_the_bound_molecule_e": 0.03, "binding_energy_eV": {"r²SCAN+rVV10": -0.84, "rev-vdW-DF2": -0.77, "optB88-vdW": -1.1, "HSE06-D3(BJ)": -0.97, "ωB97M-V": -0.9, "spread": "0.33 eV (39%)"}, "vibrations": "calculated", "desorption": {"log10_prefactor_per_second_at_250_C": 17.3, "log10_rate_constant_per_second": {"r²SCAN+rVV10": [8.6, 10.3, 11.4], "rev-vdW-DF2": [9.3, 10.9, 11.9], "optB88-vdW": [5.5, 7.8, 9.3], "HSE06-D3(BJ)": [7.0, 9.0, 10.3], "ωB97M-V": [7.8, 9.6, 10.8], "spread": [3.8, 3.1, 2.6]}}}, "fastest_reaction_by_r²SCAN+rVV10_at_250_C": {"equation": "O–H* + Ru(EtCp)₂ → O–Ru(EtCp)* + EtCpH", "doubts": ["Some of these results are doubtful; see the notes after them."], "sort": "exchange of its EtCp with the face's O–H", "lengths_at_its_top_Å": {"O–H, parting": 1.24, "H–C, forming": 1.35, "Ru–O, forming": 2.17}, "reaction_energy_with_the_by_product_in_the_gas_eV": {"r²SCAN+rVV10": 1.98, "rev-vdW-DF2": 1.89, "optB88-vdW": 1.57, "HSE06-D3(BJ)": 1.96, "ωB97M-V": 2.02, "spread": "0.45 eV (23%)"}, "desorption_barrier_of_the_by_product_eV": {"r²SCAN+rVV10": 1.73, "rev-vdW-DF2": 1.62, "optB88-vdW": 1.71, "HSE06-D3(BJ)": 1.57, "ωB97M-V": 1.57, "spread": "0.16 eV (9%)"}, "vibrations": "calculated", "log10_prefactor_per_second_at_250_C": 12.2, "notes_on_the_results": {"doubts": ["A stretch of its way has no located saddle, and a higher one may lie there."]}}}}, "inhibitor_on_the_clean_surfaces": {"oxidised Co": {"cell": "1.40 nm², 120 atoms before the gas, 1×1 k-points and 540 eV", "doubts": ["Some of these results are doubtful; see the notes after them."], "whole_molecule": {"held_by": "1 bond between its O and the face's Co and 1 hydrogen bond between its H and the face's O", "shortest_distances_Å": {"its O to the face's Co": 2.12, "its H to the face's O": 2.0}, "bader_charge_of_the_bound_molecule_e": -0.03, "binding_energy_eV": {"r²SCAN+rVV10": -0.89, "rev-vdW-DF2": -0.59, "optB88-vdW": -0.8, "HSE06-D3(BJ)": -0.72, "spread": "0.30 eV (34%)"}, "vibrations": "calculated", "desorption": {"log10_prefactor_per_second_at_250_C": 17.6, "log10_rate_constant_per_second": {"r²SCAN+rVV10": [8.4, 10.2, 11.3], "rev-vdW-DF2": [12.0, "at once", "at once"], "optB88-vdW": [9.5, 11.0, 12.1], "HSE06-D3(BJ)": [10.4, 11.8, 12.7], "spread": [3.6, null, null]}}}, "fastest_reaction_by_r²SCAN+rVV10_at_250_C": {"equation": "OH* + Hacac → acac* + H₂O", "sort": "condensation of its O–H with the face's O–H group", "lengths_at_its_top_Å": {"O–H, parting": 0.98, "H–O, forming": 2.16, "Co–O, forming": 2.6}, "desorption_barrier_of_the_by_product_eV": {"r²SCAN+rVV10": 0.96, "rev-vdW-DF2": 0.57, "optB88-vdW": 0.67, "HSE06-D3(BJ)": 0.95, "spread": "0.39 eV (41%)"}, "vibrations": "calculated", "log10_prefactor_per_second_at_250_C": 12.7}, "other_reactions": [{"equation": "Hacac → acac* + H*, by O–H scission", "doubts": ["Some of these results are doubtful; see the notes after them."], "r²SCAN+rVV10": {"reaction_energy_eV": -1.81}, "notes_on_the_results": {"doubts": ["At 250 °C its product mostly falls back.", "One of its bonds parts where no saddle was located, so its saddle is that of another stage.", "Its saddle is very loose, or another motion's."]}}], "notes_on_the_results": {"doubts": ["One of its paths starts from a minimum at about -1.7 eV in r²SCAN+rVV10, which lies below the bound molecule but wasn't counted as whole. A molecule that settles there is held more firmly, and may face higher barriers, than is given."]}}, "SiOCH": {"cell": "1.45 nm², 109 atoms before the gas, 1×1 k-points and 540 eV", "whole_molecule": {"held_by": "1 hydrogen bond between its O and the face's H", "shortest_distances_Å": {"its O to the face's H": 1.67}, "bader_charge_of_the_bound_molecule_e": 0.04, "binding_energy_eV": {"r²SCAN+rVV10": -0.84, "rev-vdW-DF2": -0.79, "optB88-vdW": -1.01, "HSE06-D3(BJ)": -0.89, "ωB97M-V": -0.87, "spread": "0.22 eV (26%)"}, "vibrations": "calculated", "desorption": {"log10_prefactor_per_second_at_250_C": 17.5, "log10_rate_constant_per_second": {"r²SCAN+rVV10": [8.8, 10.5, 11.6], "rev-vdW-DF2": [9.4, 11.0, 12.0], "optB88-vdW": [6.8, 8.9, 10.3], "HSE06-D3(BJ)": [8.2, 10.0, 11.2], "ωB97M-V": [8.5, 10.2, 11.4], "spread": [2.6, 2.1, 1.7]}}}, "fastest_reaction_by_r²SCAN+rVV10_at_250_C": {"equation": "OH* + Hacac → acac* + H₂O", "doubts": ["Its top is the highest structure on the lowest way through all that DFT's search calculated, and may be no true saddle.", "Some of these results are doubtful; see the notes after them."], "sort": "condensation of its O–H with the face's O–H group", "lengths_at_its_top_Å": {"O–H, parting": 2.33, "Si–O, parting": 2.37, "H–O, forming": 0.98, "Si–O, forming": 1.65}, "the_same_with_the_product_settled_to_a_lower_form_which_the_rates_do_not_use_eV": {"r²SCAN+rVV10": 0.0, "rev-vdW-DF2": 0.05, "optB88-vdW": -0.13, "HSE06-D3(BJ)": -0.03, "ωB97M-V": -0.12, "spread": "0.18 eV"}, "desorption_barrier_of_the_by_product_eV": {"r²SCAN+rVV10": 0.28, "rev-vdW-DF2": 0.21, "optB88-vdW": 0.26, "HSE06-D3(BJ)": 0.23, "ωB97M-V": 0.26, "spread": "0.07 eV (25%)"}, "vibrations": "calculated", "log10_prefactor_per_second_at_250_C": 11.7, "notes_on_the_results": {"doubts": ["An approximate top stands in for its transition state, so its rate is rough."]}}, "other_reactions": [{"equation": "Hacac → acac* + H*, by O–H scission, opening one of the face's Si–O bonds", "r²SCAN+rVV10": {"reaction_energy_eV": -1.02}, "notes_on_the_results": {"doubts": ["A path with a saddle 0.10 eV lower was passed over, for its poorer product or its other stages."]}}]}}, "inhibitor_layers": {"oxidised Co": {"form": "a layer of C₅H₇O₂ from Hacac, held by O–Co bonds, in place of some of the face's OH (Hacac + OH* → C₅H₇O₂* + H₂O)", "molecules_in_the_cell": 4, "molecules_per_nm2": 2.8, "height_Å": 3.5, "bonds_to_the_face": {"O–Co": {"for_each_molecule": 2.5, "mean_Å": 2.08}}, "hydrogen_bonds": {"the face's O–H to its O": {"for_each_molecule": 0.2, "mean_Å": 2.0}}, "share_of_the_face_hidden_from_above": 0.83, "widest_opening_from_above_Å": 2.5, "widest_opening_with_one_missing_Å": 4.8, "face's_protons_left_in_the_cell": {"O–H": 4}, "energy_of_adding_the_first_eV": {"r²SCAN+rVV10": -0.88, "rev-vdW-DF2": -0.65, "optB88-vdW": -0.84, "HSE06-D3(BJ)": -0.86, "spread": "0.23 eV (26%)"}, "loss_by_heat": {"equation": "C₅H₇O₂* + H* → Hacac", "note": "In r²SCAN+rVV10 its top is crossed far faster than this, and the rate is set by the escape of what leaves.", "reaction_energy_with_the_by_product_adsorbed_eV": {"r²SCAN+rVV10": 1.57, "rev-vdW-DF2": 0.92, "optB88-vdW": 1.06, "HSE06-D3(BJ)": 1.91, "spread": "0.99 eV (63%)"}, "reaction_energy_with_the_by_product_in_the_gas_eV": {"r²SCAN+rVV10": 2.94, "rev-vdW-DF2": 1.87, "optB88-vdW": 2.35, "HSE06-D3(BJ)": 3.19, "spread": "1.32 eV (45%)"}, "vibrations": "calculated", "log10_rate_per_molecule_per_second": {"r²SCAN+rVV10": [-15.6, -9.1, -4.7], "rev-vdW-DF2": [-3.5, -0.3, 1.8], "optB88-vdW": [-8.6, -3.4, 0.0], "HSE06-D3(BJ)": [-18.7, -11.6, -6.8], "spread": [15.2, 11.3, 8.6]}}, "loss_by_H₂": {"equation": "C₅H₇O₂* + H₂ → Hacac + H*", "doubts": ["Some of these results are doubtful; see the notes after them."], "reaction_energy_with_the_by_product_in_the_gas_eV": {"r²SCAN+rVV10": 1.95, "rev-vdW-DF2": 1.4, "optB88-vdW": 1.77, "HSE06-D3(BJ)": 1.77, "spread": "0.55 eV (28%)"}, "the_same_with_the_product_settled_to_a_lower_form_which_the_rates_do_not_use_eV": {"r²SCAN+rVV10": 1.82, "rev-vdW-DF2": 1.1, "optB88-vdW": 1.51, "HSE06-D3(BJ)": 1.68, "spread": "0.72 eV (40%)"}, "vibrations": "calculated", "notes_on_the_results": {"doubts": ["A stretch of its way has no located saddle, and a higher one may lie there."]}}}, "SiOCH": {"form": "a layer of C₅H₇O₂ from Hacac, held by O–Si bonds, in place of some of the face's OH (Hacac + OH* → C₅H₇O₂* + H₂O)", "doubts": ["Some of these results are doubtful; see the notes after them."], "molecules_in_the_cell": 1, "molecules_per_nm2": 0.7, "height_Å": 2.1, "bonds_to_the_face": {"O–Si": {"for_each_molecule": 2.0, "mean_Å": 1.8}}, "share_of_the_face_hidden_from_above": 0.25, "widest_opening_from_above_Å": 8.6, "face's_protons_left_in_the_cell": {"O–H": 1}, "energy_of_adding_the_first_eV": {"r²SCAN+rVV10": 0.0, "rev-vdW-DF2": 0.04, "optB88-vdW": -0.14, "HSE06-D3(BJ)": -0.03, "ωB97M-V": -0.12, "spread": "0.18 eV"}, "notes_on_the_results": {"doubts": ["By r²SCAN+rVV10 this form wouldn't be taken up in 100 s at 100 Pa and then stay for a second, between 100 and 300 °C, so the layer may not form.", "The layer that we call full hides 25% of the face, not counting the face's own groups, and has an opening 8.6 Å wide. Molecules in another form might fill that."]}}}, "precursor_on_a_full_layer": {"oxidised Co": {"cell": "1.40 nm², with 168 atoms in the slab and its layer, 1×1 k-points and a cutoff of 540 eV", "not_searched": ["The clean face's reaction Ru(EtCp)₂ → Ru(EtCp)* + EtCp* wasn't searched here."], "whole_molecule": {"held_by": "no bond or hydrogen bond, going by distances", "shortest_distances_Å": {"its H to the face's H": 2.18}, "height_of_its_Ru_above_the_undisturbed_layer's_highest_heavy_atom_Å": 1.8, "bader_charge_of_the_bound_molecule_e": -0.01, "binding_energy_eV": {"r²SCAN+rVV10": -0.81, "rev-vdW-DF2": -0.69, "optB88-vdW": -1.01, "HSE06-D3(BJ)": -0.75, "spread": "0.32 eV (40%)"}, "vibrations": "estimated", "desorption": {"log10_prefactor_per_second_at_250_C": 18.2, "log10_rate_constant_per_second": {"r²SCAN+rVV10": [10.0, 11.6, 12.6], "rev-vdW-DF2": [11.4, 12.7, "at once"], "optB88-vdW": [7.5, 9.6, 10.9], "HSE06-D3(BJ)": [10.6, 12.1, 13.1], "spread": [3.9, 3.1, null]}}}, "other_reactions": [{"equation": "O–H* + Ru(EtCp)₂ → O–Ru(EtCp)* + EtCpH", "doubts": ["Its way in between the inhibitors wasn't followed all the way from the gas, and may have a higher point.", "Some of these results are doubtful; see the notes after them."], "r²SCAN+rVV10": {"reaction_energy_with_the_by_product_in_the_gas_eV": 2.81}, "notes_on_the_results": {"doubts": ["Its saddle wasn't followed down to the reactants and the products.", "Other bonds changed too, or an inhibitor was pushed up, and the energies include that."]}}]}, "SiOCH": "It wasn't calculated, since this layer isn't shown to stay at any of these temperatures, by any of the methods."}, "precursor_on_a_layer_with_one_molecule_missing": {"oxidised Co": {"cell": "1.40 nm², with 156 atoms in the slab and its layer, 1×1 k-points and a cutoff of 540 eV", "not_searched": ["The clean face's reaction Ru(EtCp)₂ → Ru(EtCp)* + EtCp* wasn't searched here.", "The products of an attack at the O that anchors the inhibitor, with a ligand going to the face's Co didn't keep their bonds as DFT relaxed them."], "whole_molecule": {"held_by": "no bond or hydrogen bond, going by distances", "shortest_distances_Å": {"its H to the face's O": 2.11}, "height_of_its_Ru_above_the_undisturbed_layer's_highest_heavy_atom_Å": 1.2, "bader_charge_of_the_bound_molecule_e": 0.0, "binding_energy_eV": {"r²SCAN+rVV10": -0.88, "rev-vdW-DF2": -0.7, "optB88-vdW": -1.02, "HSE06-D3(BJ)": -0.87, "spread": "0.32 eV (36%)"}, "vibrations": "estimated", "desorption": {"log10_prefactor_per_second_at_250_C": 18.2, "log10_rate_constant_per_second": {"r²SCAN+rVV10": [9.0, 10.8, 12.0], "rev-vdW-DF2": [11.2, 12.6, "at once"], "optB88-vdW": [7.4, 9.5, 10.9], "HSE06-D3(BJ)": [9.1, 10.9, 12.1], "spread": [3.8, 3.1, null]}}}, "fastest_reaction_by_r²SCAN+rVV10_at_250_C": {"equation": "Ru(EtCp)₂ → C₁₄H₁₇Ru* + H*, by C–H scission, and then H₂O leaves to the gas", "doubts": ["Some of these results are doubtful; see the notes after them."], "sort": "scission of one of its C–H bonds", "lengths_at_its_top_Å": {"C–H, parting": 1.42, "H–O, forming": 1.22, "C–Co, forming": 2.26}, "reaction_energy_with_the_by_product_in_the_gas_eV": {"r²SCAN+rVV10": 1.14, "rev-vdW-DF2": 1.07, "optB88-vdW": 0.81, "HSE06-D3(BJ)": 1.16, "spread": "0.35 eV (31%)"}, "desorption_barrier_of_the_by_product_eV": {"r²SCAN+rVV10": 0.96, "rev-vdW-DF2": 0.68, "optB88-vdW": 0.75, "HSE06-D3(BJ)": 0.85, "spread": "0.28 eV (29%)"}, "vibrations": "calculated and estimated", "log10_prefactor_per_second_at_250_C": 12.8, "notes_on_the_results": {"doubts": ["Its saddle wasn't followed down to the reactants and the products."]}}, "other_reactions": [{"equation": "O–H* + Ru(EtCp)₂ → O–Ru(EtCp)* + EtCpH", "doubts": ["Some of these results are doubtful; see the notes after them."], "r²SCAN+rVV10": {"reaction_energy_with_the_by_product_in_the_gas_eV": 2.4}, "notes_on_the_results": {"doubts": ["Its saddle wasn't followed down to the reactants and the products.", "Other bonds changed too, or an inhibitor was pushed up, and the energies include that."]}}]}, "SiOCH": "It wasn't calculated, since this layer isn't shown to stay at any of these temperatures, by any of the methods."}, "comparison": {"about": "These are calculated steps on ideal slabs, and no forecast of whether or where a film grows, even where the methods agree. A rule that we built on such steps called 22 of 50 published cases of selective deposition rightly (44%), where always saying “no selectivity” gets 25. What follows comes from the same states as the rates above. The precursor's uptake is how often an empty site gains it for at least a second. Where the bound molecule stays that long, every collision is assumed to count, less any that a calculated saddle before that state turns back. Otherwise it's the collisions times the chance of its likeliest reaction that leaves its central atom there. It has a range where a product can fall back or carry that atom off, or where the whole molecule, if it ignored its neighbours, would fill most sites but leaves within a second, as the further step that uses that state up takes a second or no time. Where r²SCAN+rVV10 has a by-product leave within that second, its calculated exit is the further step, and gives no range. By our own criterion the inhibitor stays where a lone molecule takes the layer's form within 100 s at 100 Pa, and then can't return to the gas within a second. A form that loses an H to a metal, or an acidic one to a bare metallic nitride's N or a metal's adsorbed O (whose hop to the metal is assumed), stays instead unless it's over 0.2 eV uphill in free energy, with that H adsorbed or gone as H₂ at 0.1 Pa, and always where we lack the H's energy. The layer is then taken to be complete, unless heat removes one of its molecules, or takes one over the top of a scission on a metal (other than a β hydrogen's), within a second, which may only thin it, and the precursor then has no rate. Nor has it where a form that wouldn't last crosses such a top, or loses one of two fragments other than H, sooner than it returns to the gas. Otherwise, where no form stays the surface is taken to be clean, though a few molecules may still break there, and where only another form does, whose layer wasn't calculated, the precursor has no rate. A layer is full by our own cut-off on what a further molecule gains, and a missing molecule's site is as it was before the inhibitor came. Further bonds, cross-links and reactions of a molecule's leftover ligands are left out, and only a few sorts of loss were searched. A form that has given off a by-product is assumed not to return, though on a hydroxylated oxide it might, by taking a neighbouring OH's proton.", "the_inhibitor's_fate": {"oxidised Co": {"r²SCAN+rVV10": ["stays", "stays", "stays"], "rev-vdW-DF2": ["stays", "stays", "thins or decomposes"], "optB88-vdW": ["stays", "stays", "stays"], "HSE06-D3(BJ)": ["stays", "stays", "stays"]}, "SiOCH": {"r²SCAN+rVV10": ["reacts too slowly to stay", "reacts too slowly to stay", "reacts too slowly to stay"], "rev-vdW-DF2": ["reacts too slowly to stay", "reacts too slowly to stay", "reacts too slowly to stay"], "optB88-vdW": ["reacts too slowly to stay", "reacts too slowly to stay", "reacts too slowly to stay"], "HSE06-D3(BJ)": ["reacts too slowly to stay", "reacts too slowly to stay", "reacts too slowly to stay"], "ωB97M-V": ["reacts too slowly to stay", "reacts too slowly to stay", "reacts too slowly to stay"]}}, "log10_of_the_precursor's_uptake_on_oxidised Co_over_that_on_SiOCH": {"without the inhibitor": {"r²SCAN+rVV10": ["11.7 to 15.6", 12.4, 9.8], "rev-vdW-DF2": ["13.1 to 16.1", 12.7], "optB88-vdW": ["9.9 to 13.6", 10.9, 8.9], "HSE06-D3(BJ)": ["12.6 to 15.9", 12.1, 9.5]}}, "at_250_C": {"the inhibitor": "By r²SCAN+rVV10, on oxidised Co the inhibitor stays, and on SiOCH it reacts too slowly to stay. On SiOCH the inhibitor would react in about 10^4.7 s, so a longer dose or a slightly lower barrier would leave some of it. On SiOCH the inhibitor's own barrier is rough, as its top is no saddle.", "without the inhibitor": "By r²SCAN+rVV10, on oxidised Co the precursor is taken up by reacting (Ru(EtCp)₂ → C₁₄H₁₇Ru* + H*, by C–H scission, and then H₂O leaves to the gas, taking the face's OH with it (one of its paths)), at about 10^-2 s⁻¹. On oxidised Co part of that reaction's way has no calculated top, so the rate may be too high. On SiOCH the precursor is taken up by reacting (O–H* + Ru(EtCp)₂ → O–Ru(EtCp)* + EtCpH), at under 10^-10 s⁻¹. On SiOCH part of that reaction's way has no calculated top, so the rate may be too high. Its calculated uptake is at least tenfold faster on oxidised Co by all 4 methods."}}, "run_times": {"about": "Measured hours of all the calculations that this pair draws on, most of which other records share. A card is a GPU.", "programs": ["dft", "dft", "PET-MAD-S 1.6.0", "PET-OMat-S 1.0.0", "simple-dftd3 1.7"], "r²SCAN+rVV10": {"core_hours": 2251.17, "card_hours": 6.4}, "rev-vdW-DF2": {"core_hours": 112.08}, "optB88-vdW": {"core_hours": 125.14}, "HSE06-D3(BJ)": {"core_hours": 365.45, "card_hours": 0.77}, "ωB97M-V": {"core_hours": 13.32, "card_hours": 0.19}, "searches, and other runs": {"core_hours": 633.48, "card_hours": 0.39}}}